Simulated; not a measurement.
{"property": "binding energies and charge levels of a defect pair", "host": "wurtzite GaN", "formula": "GaN", "space_group": "P6_3mc", "defect": "Mn on a site of Ga next to Sn on a site of Ga", "symbol": "Mn_Ga–Sn_Ga", "method": "The defects' values and the gaps are calculated by DFT, and not measured. The main ones are the hybrid HSE06's, with r²SCAN's beside them where those were obtained. The program is the DFT code (and for some runs version 0.2.0), a plane-wave PAW code, at 420 eV, with one mean-value k-point in each supercell. In every functional the cell is held at r²SCAN's lattice, and the host's sites and the distances between them are r²SCAN's. At each charge r²SCAN relaxed many starts in the small cell (sites, bonds made or broken, spins and random moves), and the best of those in the main cell. HSE06 then relaxed the best few at the charges that might be stable, with further starts where a carrier might settle on one atom. Charged cells have Kumagai and Oba's correction (Phys. Rev. B 89, 195205), by our own code, with the static permittivity. Band edges are the perfect crystal's in the same functional, a hybrid's from a coarse mesh plus r²SCAN's change to a fine one, and they aren't shifted to the measured gap. As a check of the size, r²SCAN's lowest structures were relaxed again in the large cell. There is no spin–orbit coupling, dispersion term or vibrational energy. Each run's spin is collinear and fixed. Open shells with no net spin were tried only on dangling bonds in a covalent crystal, or where some moments had turned over by themselves. Holes on separate anions were mostly tried only with parallel spins, so their net spin is undecided.", "known_error": "Against 60 measured levels of pairs, most of them in Si and none a deep one in an oxide, this method's HSE06 missed by 0.09 eV on average and by at most 0.42, so close levels or spins may be in the wrong order, and 14 of the 60 came out metastable or at or beyond a band's edge. Against 18 measured binding energies HSE06 missed by 0.21 eV on average and by at most 0.74, nearly always binding too strongly. Other functionals' values weren't checked against measurements. Levels in wide-gap oxides and nitrides are probably less sure, since they move with the share of exact exchange. The large cell moved about 95% of r²SCAN's levels and bindings by 0.09 eV or less, though it tends to move a layered host's further. Searching 61 defects again, with three times the random moves, found a lower state in HSE06 for 5 of them, by 0.2 to 0.5 eV, and at 7 of 183 stable charges.", "definitions": "The two parts are nearest neighbours of their kinds of site, and an interstitial lies beside its partner or on an atom beside it. A binding energy is the separate parts' energy less the pair's, so it's positive where they attract. At a fixed charge the parts share it in the cheapest way that their counted states allow, which may leave a hole (h⁺) or an electron (e⁻) to the crystal. At a given Fermi level each has its own stable charge, and electrons come and go at that level. A neutral defect is the lowest of its neutral state and its charged ones with their carriers given to the crystal, at the band's edge or self-trapped. Each charge has the lowest sites, shape and spin that were found for it, so a level may join states on unlike sites. Levels are thermodynamic. Stable charges, structures and unlabelled values are HSE06's. A level at or just beyond an edge is of a localised state, and may lie inside the real gap, above all where HSE06's is too narrow. Another functional's values are for the same charges, from its own valence band, and may lie outside its own gap. They're left out where no such state was obtained in it, or its lowest isn't counted. A state isn't counted if a carrier has over 30% of its weight spread on the far half of the atoms, so shallow, hydrogen-like levels are missing, and such a donor or acceptor shows as charged across the gap. Nor is one in which the host breaks down at an extreme charge, by joining its anions with more holes than the parts bring or by further atoms leaving their sites, though most that have a milder charge's shape do count, as do most pairs with v_O at +2. Such states weren't searched in full. A state's energy is its cell's less the perfect cell's, with its electrons exchanged at the valence band's top and no reservoir for its atoms. Its nearest atoms are in Å from its middle. An atom's moment is the spin in its share of the cell, which can be a neighbour's dangling bond's. A small v is a vacancy.", "notes_with_values_in_HSE06_unless_they_name_another_method": [], "band_gap_eV": {"HSE06": 3.2, "r2SCAN": 2.35}, "binding_energies": {"at_fixed_charge": [{"reaction": "Mn_Ga(+1) + Sn_Ga(+1) → Mn_Ga–Sn_Ga(+2)", "binding_eV": {"HSE06": -0.35, "r2SCAN": -0.37, "r2SCAN_in_the_large_cell": -0.35}}, {"reaction": "Mn_Ga(0) + Sn_Ga(+1) → Mn_Ga–Sn_Ga(+1)", "binding_eV": {"HSE06": 0.08, "r2SCAN": 0.08, "r2SCAN_in_the_large_cell": 0.09}}, {"reaction": "Mn_Ga(-1) + Sn_Ga(+1) → Mn_Ga–Sn_Ga(0)", "binding_eV": {"HSE06": 0.47, "r2SCAN": 0.47, "r2SCAN_in_the_large_cell": 0.46}}], "by_fermi_level_in_HSE06": [{"fermi_level": "the valence band's top", "reaction": "Mn_Ga(+2) + Sn_Ga(+1) + e⁻ → Mn_Ga–Sn_Ga(+2)", "binding_eV": {"HSE06": -0.79}}, {"fermi_level": "mid-gap", "reaction": "Mn_Ga(0) + Sn_Ga(+1) + e⁻ → Mn_Ga–Sn_Ga(0)", "binding_eV": {"HSE06": 0.47}}, {"fermi_level": "the conduction band's bottom", "reaction": "Mn_Ga(-1) + Sn_Ga(+1) → Mn_Ga–Sn_Ga(0)", "binding_eV": {"HSE06": 0.47}}], "between_neutral_defects_in_HSE06": {"binding_eV": {"HSE06": 2.07}, "with_their_carriers_in_the_crystal": ["Sn_Ga(+1)"]}}, "stable_charges_in_HSE06": [2, 1, 0], "charge_transition_levels": [{"transition": "(+2/+1)", "above_valence_band_eV": {"HSE06": 0.43, "r2SCAN": 0.36, "r2SCAN_in_the_large_cell": 0.36}, "below_conduction_band_in_HSE06_eV": 2.77}, {"transition": "(+1/0)", "above_valence_band_eV": {"HSE06": 1.21, "r2SCAN": 1.03, "r2SCAN_in_the_large_cell": 1.04}, "below_conduction_band_in_HSE06_eV": 1.99}], "parts_alone": {"Mn_Ga": {"stable_charges_in_HSE06": [2, 1, 0, -1], "charge_transition_levels": [{"transition": "(+2/+1)", "above_valence_band_eV": {"HSE06": 0.44, "r2SCAN": 0.38, "r2SCAN_in_the_large_cell": 0.4}, "below_conduction_band_in_HSE06_eV": 2.76}, {"transition": "(+1/0)", "above_valence_band_eV": {"HSE06": 0.86, "r2SCAN": 0.81, "r2SCAN_in_the_large_cell": 0.8}, "below_conduction_band_in_HSE06_eV": 2.34}, {"transition": "(0/-1)", "above_valence_band_eV": {"HSE06": 1.6, "r2SCAN": 1.42, "r2SCAN_in_the_large_cell": 1.41}, "below_conduction_band_in_HSE06_eV": 1.6}]}, "Sn_Ga": {"stable_charges_in_HSE06": [1], "charge_transition_levels": []}}, "states": [{"method": "HSE06", "charge": 3, "stable_for_fermi_levels_eV": null, "net_spin_μB": 2, "structure": "One Mn lies on a 4-fold site of Ga, with 4 N at 1.78 to 1.83 Å. One Sn lies on a 4-fold site of Ga, with 4 N at 2.02 to 2.09 Å. Those two atoms are 3.24 Å apart. Its largest moments, in μB, are 2.18 on Mn.", "energy_eV": {"HSE06": -2358.352}, "of_which_Kumagai_Oba_correction_eV": 1.711}, {"method": "HSE06", "charge": 2, "stable_for_fermi_levels_eV": [0.0, 0.43], "net_spin_μB": 3, "structure": "One Mn lies on a 4-fold site of Ga, with 4 N at 1.84 to 1.99 Å. One Sn lies on a 4-fold site of Ga, with 4 N at 2.03 to 2.05 Å. Those two atoms are 3.25 Å apart. Its largest moments, in μB, are 3.08 on Mn and -0.10 on N.", "energy_eV": {"HSE06": -2358.387}, "of_which_Kumagai_Oba_correction_eV": 0.839, "nearest_atoms": ["Mn 0.80 -1.42 0.01", "Sn -0.80 1.42 -0.01", "N 2.32 -2.28 -0.59", "N -0.74 -2.28 -0.58", "N 0.78 -1.39 1.88", "N 0.88 0.46 -0.67", "N -0.80 3.34 -0.66", "N -2.46 0.44 -0.66", "N -0.80 1.40 2.04"]}, {"method": "HSE06", "charge": 1, "stable_for_fermi_levels_eV": [0.43, 1.21], "net_spin_μB": 4, "structure": "One Mn lies on a 4-fold site of Ga, with 4 N at 1.94 to 2.06 Å. One Sn lies on a 4-fold site of Ga, with 4 N at 2.02 to 2.05 Å. Those two atoms are 3.27 Å apart. Its largest moments, in μB, are 3.77 on Mn.", "energy_eV": {"HSE06": -2357.958}, "of_which_Kumagai_Oba_correction_eV": 0.263, "nearest_atoms": ["Mn 0.80 -1.43 0.01", "Sn -0.80 1.43 -0.01", "N 0.78 -1.37 1.94", "N 2.45 -2.26 -0.60", "N -0.87 -2.24 -0.58", "N 0.87 0.51 -0.68", "N -2.48 0.48 -0.65", "N -0.81 3.36 -0.65", "N -0.81 1.42 2.04"]}, {"method": "HSE06", "charge": 0, "stable_for_fermi_levels_eV": [1.21, 3.2], "net_spin_μB": 5, "structure": "One Sn lies on a 4-fold site of Ga, with 4 N at 2.00 to 2.05 Å. One Mn lies on a 4-fold site of Ga, with 4 N at 2.05 to 2.09 Å. Those two atoms are 3.24 Å apart. Its largest moments, in μB, are 4.53 on Mn.", "energy_eV": {"HSE06": -2356.751}, "of_which_Kumagai_Oba_correction_eV": 0, "nearest_atoms": ["Sn 1.62 0.01 -0.01", "Mn -1.62 -0.01 0.01", "N 0.05 1.03 -0.71", "N 1.63 -1.92 -0.67", "N 3.31 0.96 -0.66", "N 1.63 0.00 2.04", "N -3.27 0.99 -0.68", "N -1.55 -1.95 -0.68", "N -1.56 0.00 2.08"]}], "search": {"charges_tried": [-1, 0, 1, 2, 3, 4, 5], "r2SCAN_relaxations_in_the_small_cell": 361, "r2SCAN_relaxations_in_the_main_cell": 25, "HSE06_relaxations": 8}, "host_crystal": {"lattice": "relaxed in r²SCAN", "primitive_cell_Å": ["3.1830 0.0000 0.0000", "-1.5915 2.7566 0.0000", "0.0000 0.0000 5.1833"], "atoms_Å": ["Ga 0.0000 1.8377 0.0001", "Ga 1.5915 0.9189 2.5917", "N 0.0000 1.8377 1.9530", "N 1.5915 0.9189 4.5447"], "static_permittivity_in_r2SCAN_xx_yy_zz": [9.6, 9.6, 10.6], "supercells": {"small": {"atoms": 72, "nearest_image_Å": 9.9}, "main": {"atoms": 156, "nearest_image_Å": 12.6, "matrix": [[3, -1, 1], [-2, -3, 2], [1, -2, -2]], "k_point": [0.23, 0.27, 0.25]}, "large": {"atoms": 312, "nearest_image_Å": 16.4}}}, "run_times": ["search of many r²SCAN relaxations, four at a time, in the small cell, 10 runs (72 atoms): 652 to 3,479 s each on 16 vCPUs (AMD EPYC, Intel Xeon).", "r²SCAN relaxation, in the main cell, 30 runs: 49 to 426 s each on 8 vCPUs (AMD EPYC, Intel Xeon).", "HSE06 band edges, in the primitive cell (4 atoms): 11 s on 32 vCPUs (AMD EPYC).", "r²SCAN band edges, in the primitive cell, 2 runs (4 atoms): 6 to 9 s each on 32 vCPUs (AMD EPYC).", "HSE06 relaxation, in the main cell, 9 runs: 6 to 29 s each on one H100.", "r²SCAN relaxation, in the large cell: 58 s on 32 vCPUs (AMD EPYC).", "r²SCAN relaxation, in the large cell, 4 runs: 8 to 12 s each on one H100."]}